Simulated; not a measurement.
{"material": "amorphous SiO₂/largely crystalline HfO₂ with an oxide layer of 75% W and 25% Sr", "family": "dipole layers between amorphous silica and largely crystalline hafnia", "design": {"dopant": "W", "codopant": "Sr", "share": 25}, "added_cations_1e14_per_cm2": {"Sr": 1.81, "W": 5.44}, "method": "Learned potentials made this structure. NEP89 quenched the two films, and PET-MAD relaxed them, and then, with every mass set to 25 u, melted the middle of the stack at 5000 K, held it at 3200 K for 4.5 ps, cooled it to 1400 K in 9 ps and then to 100 K, and relaxed it. r²SCAN at 500 eV (PAW, Γ point, dipole correction) then relaxed it for up to 12 steps, towards 0.12 eV/Å. Atoms tagged 0 stayed where the potentials put them, and those tagged 2 moved as one body. The undoped stacks' and crystalline oxides' values were calculated beforehand in the DFT code, with the same PAW files. A threshold shift is the vacuum step of a blank, which is the same stack with a layer of HfO₂, less this stack's.", "check_against_measurements": "This method missed its check: for six elements, differences between mean shifts were 0.32 V off, where 0.25 was allowed and predicting no change gives 0.44. That supports a large change's direction, and not its size. The other quantities are unchecked. Measured with Sr alone, in other stacks: the most negative of five caps of unknown dose (Kirsch et al., Applied Physics Letters, 2008), whose shifts were 0.25 to 0.6 V in size (Sivasubramani et al., VLSI Symposium 2007). No measured shift was compared for W.", "limits": "There is no silicon channel, gate metal or fixed charge, and the layer was put at the interface by hand. The potentials have no explicit long-range electrostatics. PET-MAD's energies favour large dipoles more than r²SCAN's do, so it probably exaggerates differences between layers. The slab's free faces can set its gap. The melt's height is fixed by an assumed volume for each oxide, which the added thickness mostly repeats.", "note": "This is one small glass. Its step scatters from glass to glass by 0.6 to 1.2 V, depending on the layer, so only the mean of many is a prediction. A state's shares are as the DFT code divides it among the atoms, and another division would give other shares.", "zero_of_the_shifts": "The blank only adds HfO₂ to HfO₂, which should shift nothing, yet its vacuum step lies 0.26 ± 0.05 V from that of the stack with no layer, for an unknown cause. So the zero of these shifts is unsure by about that much, and those from the blank were mostly more negative than the measured ones.", "threshold_shift_of_all_cells_V": {"mean": -0.501, "standard_error": 0.077, "cells": 128, "mean_from_the_stack_with_no_layer": -0.236}, "r2SCAN": {"vacuum_step_hafnia_less_silica_eV": -1.894, "slab_gap_eV": 2.894, "highest_filled_state_shares": {"O": 0.95, "Si": 0.04, "Hf": 0.0, "W": 0.0, "Sr": 0.01}, "lowest_empty_state_shares": {"O": 0.37, "Si": 0.0, "Hf": 0.09, "W": 0.54, "Sr": 0.0}, "threshold_shift_V": 0.803, "largest_force_left_eV_per_angstrom": 0.307, "dopants": {"Sr": {"effective_coordination_number": 4.72, "oxygen_bond_angstrom": 2.474, "share_of_its_oxygens_on_Si": 0.55, "share_of_its_oxygens_on_Hf": 0.18}, "W": {"effective_coordination_number": 4.08, "oxygen_bond_angstrom": 1.798, "share_of_its_oxygens_on_Si": 0.0, "share_of_its_oxygens_on_Hf": 0.64}}, "Si_O_Si_bridges": 46, "oxygens_on_one_Si": 4, "O_O_bonds": 0}, "structure_from_the_learned_potentials": {"cell_angstrom": [10.5, 10.5, 31.0], "elements": "O O O Si O O Si Si O O O O O O Si O O Si Si O O O Si O O Si Si Si Si O O O Si Si O O O O O O O O O Si O Si O O O O O O Si Si Si O Si O Si O Si O O Si O Si Si O O O O O O O Hf Hf O O O Hf O O O Hf O Hf Hf O O O O Hf O Hf O O Hf O Hf O Hf O O Hf O Hf O O O O O O Hf O O O O Hf Hf Hf O O O O O Hf O Hf O O O Hf Hf Hf O O Hf O Hf O O O O O W O O O O W O O W O O O Sr W O O O O W O W O O O O Sr O O", "tags": "0101010001001100011110011111000000101000011100110011001110000000111100112121111221111222211111112111122221221222211122112221111212112112212211211111111111111111111111111111", "positions_angstrom": [[1.491, 1.993, 9.081], [2.227, 4.199, 10.46], [9.067, 2.102, 5.575], [5.094, 8.218, 12.06], [9.126, 8.83, 7.733], [2.398, 5.983, 12.407], [10.117, 4.784, 8.457], [3.852, 3.66, 6.744], [1.049, 8.034, 7.8], [4.944, 8.526, 10.463], [8.272, 7.332, 5.732], [5.706, 0.946, 8.302], [7.266, 2.186, 9.985], [0.277, 10.15, 9.223], [5.2, 6.271, 7.359], [8.322, 10.027, 5.538], [3.523, 3.583, 8.304], [0.663, 0.972, 10.086], [2.038, 4.455, 12.041], [0.468, 4.237, 12.424], [8.686, 8.887, 12.045], [2.605, 4.09, 5.832], [10.39, 8.672, 8.735], [1.4, 0.628, 11.417], [9.256, 6.26, 12.04], [8.41, 2.17, 11.134], [7.516, 9.978, 11.708], [9.687, 4.751, 11.595], [1.323, 4.971, 6.206], [8.034, 4.657, 5.929], [4.728, 7.453, 6.353], [4.507, 6.543, 8.806], [7.152, 0.854, 9.053], [3.943, 8.838, 6.649], [2.517, 7.575, 10.302], [4.949, 4.838, 6.654], [10.035, 4.783, 10.032], [9.481, 3.463, 7.753], [6.614, 1.457, 5.856], [8.233, 0.871, 7.834], [0.058, 4.29, 5.467], [7.318, 10.094, 10.088], [7.071, 0.737, 14.903], [3.868, 7.884, 9.447], [1.112, 4.947, 7.834], [1.286, 8.006, 6.187], [9.789, 1.816, 10.432], [3.758, 2.154, 10.679], [4.82, 10.1, 6.222], [6.773, 6.34, 7.62], [8.446, 3.685, 11.788], [9.978, 7.758, 10.005], [9.26, 3.594, 6.136], [5.319, 1.043, 6.712], [2.761, 2.927, 9.587], [3.502, 8.376, 12.603], [3.858, 2.119, 12.328], [9.29, 6.03, 7.817], [9.034, 8.709, 6.108], [0.013, 8.662, 5.459], [8.076, 6.075, 6.736], [2.578, 8.879, 5.798], [1.52, 6.485, 5.709], [8.101, 0.973, 6.211], [5.762, 6.866, 12.44], [2.294, 7.512, 11.911], [9.775, 7.753, 11.602], [0.769, 8.075, 12.257], [3.565, 8.89, 8.228], [4.25, 2.17, 6.316], [5.366, 2.231, 12.958], [6.078, 9.592, 12.515], [6.96, 5.432, 24.835], [0.247, 6.908, 17.859], [4.248, 5.669, 24.935], [4.655, 8.944, 21.26], [7.835, 7.684, 17.712], [2.841, 0.931, 21.355], [4.545, 9.237, 15.22], [4.364, 1.766, 24.974], [8.272, 0.318, 24.977], [5.641, 0.336, 21.458], [9.932, 3.701, 20.551], [9.652, 8.735, 21.131], [8.084, 2.017, 19.529], [7.029, 7.36, 24.148], [1.465, 3.625, 23.366], [5.326, 7.382, 25.368], [0.045, 3.549, 24.954], [8.74, 5.127, 16.72], [5.167, 6.989, 20.766], [1.395, 3.676, 19.619], [8.034, 5.365, 19.37], [1.744, 0.013, 19.875], [8.334, 1.379, 22.609], [2.672, 6.744, 22.096], [9.622, 9.14, 24.77], [0.156, 6.967, 20.916], [3.809, 5.423, 21.246], [8.513, 10.276, 20.36], [9.556, 1.611, 20.985], [8.088, 8.118, 25.541], [8.375, 6.242, 23.004], [9.238, 5.169, 24.528], [5.755, 2.016, 23.541], [4.462, 1.919, 20.7], [2.778, 2.176, 23.892], [4.958, 5.456, 23.12], [0.392, 10.357, 21.637], [2.393, 5.082, 24.372], [3.042, 0.058, 25.134], [8.547, 9.073, 23.059], [6.45, 3.938, 23.386], [6.678, 3.608, 17.644], [3.399, 9.44, 22.835], [2.268, 3.923, 21.545], [10.321, 6.829, 25.014], [4.237, 8.996, 24.604], [8.804, 3.704, 18.351], [6.759, 7.092, 19.35], [4.695, 3.716, 25.449], [5.556, 0.077, 25.094], [8.083, 3.356, 24.433], [2.858, 0.306, 18.149], [9.453, 7.505, 15.332], [8.991, 5.476, 21.232], [4.976, 3.667, 21.337], [9.449, 1.861, 24.311], [0.63, 1.673, 19.631], [0.27, 0.412, 24.922], [6.136, 9.127, 19.589], [5.164, 0.464, 14.301], [6.892, 0.176, 23.468], [1.65, 7.361, 19.281], [4.496, 1.327, 16.01], [2.941, 7.41, 24.83], [1.751, 0.28, 23.401], [2.976, 8.809, 20.164], [1.357, 6.887, 23.623], [5.862, 8.83, 23.201], [0.328, 2.013, 22.762], [0.072, 5.162, 22.92], [0.899, 8.856, 23.737], [3.152, 2.658, 19.105], [8.454, 1.915, 15.156], [5.481, 1.341, 19.012], [1.828, 2.043, 16.372], [0.236, 4.094, 18.142], [7.502, 10.492, 17.646], [7.022, 0.334, 19.219], [7.993, 0.969, 12.185], [3.448, 0.793, 13.208], [9.221, 6.831, 16.887], [7.96, 3.415, 14.439], [5.953, 5.22, 15.444], [2.846, 7.885, 17.658], [6.26, 4.67, 13.132], [3.21, 8.1, 15.882], [1.732, 8.696, 15.177], [0.413, 9.067, 19.438], [3.011, 3.443, 12.845], [7.616, 4.152, 21.867], [3.267, 1.849, 17.245], [3.906, 3.748, 16.928], [5.445, 4.684, 17.012], [9.889, 1.345, 14.347], [3.478, 6.51, 15.292], [5.374, 6.064, 18.17], [2.522, 5.532, 19.559], [1.165, 10.445, 13.582], [8.095, 7.47, 20.771], [8.901, 2.258, 16.858]]}, "structure_after_r2SCAN": {"cell_angstrom": [10.5, 10.5, 31.0], "elements": "O O O Si O O Si Si O O O O O O Si O O Si Si O O O Si O O Si Si Si Si O O O Si Si O O O O O O O O O Si O Si O O O O O O Si Si Si O Si O Si O Si O O Si O Si Si O O O O O O O Hf Hf O O O Hf O O O Hf O Hf Hf O O O O Hf O Hf O O Hf O Hf O Hf O O Hf O Hf O O O O O O Hf O O O O Hf Hf Hf O O O O O Hf O Hf O O O Hf Hf Hf O O Hf O Hf O O O O O W O O O O W O O W O O O Sr W O O O O W O W O O O O Sr O O", "tags": "0101010001001100011110011111000000101000011100110011001110000000111100112121111221111222211111112111122221221222211122112221111212112112212211211111111111111111111111111111", "positions_angstrom": [[1.491, 1.993, 9.081], [2.232, 4.226, 10.45], [9.067, 2.102, 5.575], [5.14, 8.35, 12.028], [9.126, 8.83, 7.733], [2.462, 6.004, 12.422], [10.117, 4.784, 8.457], [3.852, 3.66, 6.744], [1.049, 8.034, 7.8], [4.956, 8.615, 10.429], [8.272, 7.332, 5.732], [5.706, 0.946, 8.302], [7.252, 2.186, 9.982], [0.295, 10.138, 9.252], [5.2, 6.271, 7.359], [8.322, 10.027, 5.538], [3.523, 3.583, 8.304], [0.666, 0.976, 10.094], [2.054, 4.488, 12.031], [0.487, 4.281, 12.42], [8.751, 8.917, 12.049], [2.605, 4.09, 5.832], [10.39, 8.672, 8.735], [1.361, 0.674, 11.464], [9.271, 6.284, 12.039], [8.425, 2.184, 11.095], [7.583, 10.003, 11.693], [9.708, 4.774, 11.588], [1.323, 4.971, 6.206], [8.034, 4.657, 5.929], [4.728, 7.453, 6.353], [4.507, 6.543, 8.806], [7.152, 0.854, 9.053], [3.943, 8.838, 6.649], [2.557, 7.585, 10.321], [4.949, 4.838, 6.654], [10.064, 4.816, 10.031], [9.481, 3.463, 7.753], [6.614, 1.457, 5.856], [8.233, 0.871, 7.834], [0.058, 4.29, 5.467], [7.377, 10.097, 10.076], [7.232, 1.598, 14.925], [3.892, 7.902, 9.447], [1.112, 4.947, 7.834], [1.286, 8.006, 6.187], [9.789, 1.835, 10.373], [3.759, 2.176, 10.643], [4.82, 10.1, 6.222], [6.773, 6.34, 7.62], [8.464, 3.707, 11.709], [10.007, 7.756, 10.01], [9.26, 3.594, 6.136], [5.319, 1.043, 6.712], [2.748, 2.943, 9.576], [3.56, 8.419, 12.606], [3.909, 2.206, 12.273], [9.29, 6.03, 7.817], [9.034, 8.709, 6.108], [0.013, 8.662, 5.459], [8.076, 6.075, 6.736], [2.578, 8.879, 5.798], [1.52, 6.485, 5.709], [8.101, 0.973, 6.211], [5.836, 6.999, 12.361], [2.356, 7.539, 11.928], [9.826, 7.772, 11.605], [0.818, 8.071, 12.274], [3.565, 8.89, 8.228], [4.25, 2.17, 6.316], [5.444, 2.498, 12.801], [6.146, 9.688, 12.489], [7.316, 6.615, 24.663], [0.717, 8.045, 17.873], [4.604, 6.852, 24.763], [5.064, 10.102, 21.089], [8.407, 8.958, 17.641], [3.161, 2.128, 21.236], [5.072, 9.724, 15.369], [4.721, 2.949, 24.802], [8.628, 1.5, 24.805], [5.989, 1.514, 21.255], [10.285, 4.9, 20.34], [9.96, 9.933, 20.984], [8.382, 3.211, 19.393], [7.386, 8.542, 23.976], [1.822, 4.808, 23.194], [5.682, 8.565, 25.196], [0.402, 4.732, 24.782], [9.208, 6.409, 16.549], [5.521, 8.131, 20.522], [1.762, 4.811, 19.415], [8.422, 6.571, 19.195], [2.059, 1.187, 19.763], [8.675, 2.563, 22.452], [2.981, 7.917, 21.816], [9.978, 10.322, 24.598], [0.503, 8.161, 20.902], [4.192, 6.556, 21.065], [8.85, 11.472, 20.206], [9.882, 2.82, 20.826], [8.445, 9.3, 25.369], [8.731, 7.425, 22.832], [9.594, 6.352, 24.356], [6.111, 3.198, 23.369], [4.766, 3.091, 20.511], [3.135, 3.358, 23.721], [5.314, 6.639, 22.948], [0.705, 11.555, 21.511], [2.75, 6.264, 24.2], [3.399, 1.241, 24.962], [8.903, 10.255, 22.888], [6.806, 5.12, 23.214], [7.122, 4.899, 17.505], [3.772, 10.612, 22.67], [2.642, 5.076, 21.376], [10.677, 8.012, 24.842], [4.594, 10.178, 24.432], [9.183, 4.896, 18.149], [7.148, 8.272, 19.115], [5.051, 4.899, 25.277], [5.912, 1.259, 24.922], [8.439, 4.539, 24.261], [3.156, 1.372, 18.062], [10.044, 8.868, 15.29], [9.335, 6.659, 21.062], [5.342, 4.819, 21.153], [9.806, 3.044, 24.139], [0.939, 2.83, 19.477], [0.626, 1.594, 24.75], [6.513, 10.304, 19.402], [5.432, 0.939, 14.274], [7.248, 1.359, 23.297], [2.054, 8.499, 19.432], [4.59, 1.964, 15.773], [3.297, 8.592, 24.658], [2.108, 1.462, 23.229], [3.332, 10.022, 20.106], [1.714, 8.069, 23.451], [6.219, 10.013, 23.029], [0.659, 3.23, 22.584], [0.424, 6.326, 22.757], [1.256, 10.038, 23.565], [3.491, 3.75, 18.94], [8.754, 2.604, 15.231], [5.796, 2.48, 18.809], [2.18, 3.209, 16.308], [0.629, 5.233, 17.934], [7.904, 11.712, 17.487], [7.368, 1.542, 19.058], [8.059, 0.994, 12.18], [3.648, 0.891, 13.208], [9.76, 8.078, 16.808], [8.469, 4.01, 14.255], [6.544, 6.006, 15.107], [3.337, 8.926, 17.769], [6.472, 4.873, 12.975], [3.765, 8.642, 16.063], [2.328, 8.975, 15.164], [0.779, 10.199, 19.352], [2.99, 3.451, 12.831], [7.981, 5.323, 21.7], [3.642, 2.835, 17.065], [4.598, 4.482, 16.732], [5.856, 5.817, 16.677], [10.111, 1.726, 14.563], [4.151, 6.921, 15.858], [5.955, 7.326, 17.744], [2.909, 6.635, 19.388], [1.15, 10.512, 13.657], [8.442, 8.646, 20.609], [9.262, 3.342, 16.802]]}, "run_times": ["melt and quench of 2 cells with the learned potential PET-MAD, 64 runs (172 atoms): 2,326 to 5,954 s each on 4 vCPUs (AMD EPYC, Intel Xeon).", "r²SCAN relaxation, 128 runs (172 atoms): 147 to 1,812 s each on 16 vCPUs (AMD EPYC, Intel Xeon).", "HSE06 single point, 4 runs (172 atoms): 486 to 867 s each on 16 vCPUs (AMD EPYC, Intel Xeon)."]}